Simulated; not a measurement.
{"material": "Ta₂Ni on GaN(000-1)", "family": "contacts to nitride semiconductors", "design": {"semiconductor": "GaN", "face": "(000-1)", "contact": "Ta2Ni"}, "name": "Ta₂Ni on GaN(000-1)", "semiconductor": "GaN", "semiconductor_face": "(000-1)", "contact": "Ta2Ni", "contact_structure": "relaxed from COD 1524530", "contact_space_group": "I4/mcm", "spin": "none, so any magnetic order is left out", "terminating_element": null, "segregated_element": null, "method": "Periodic cells of alternating semiconductor and contact, each with two interfaces and its own orientation of the contact, which takes the strain. The learned potential PET-MAD chose each cell's endings and arrangement. Our DFT code then relaxed all but the semiconductor's middle in r²SCAN (PAW, 480 eV). A barrier joins r²SCAN's Fermi level to the bulk's HSE06 band edges through the electrostatic potential in that middle, with spin–orbit coupling in the valence edge. It is the named face's, and the interface energy is the mean of that face's and the opposite one's. The interface energy is against the bulk semiconductor and the strained contact, whose strain energy is the learned potential's, at the chemical potentials given, which are in the middle of any range that is left free, and against the pure element for any added atoms. That with no reservoir has each cell at the potentials that favour it least, of those that the two crystals allow. A relaxation has settled once its forces are under 0.12 eV/Å and the next step promises under 0.03 eV, or once they are under 0.35 eV/Å and two steps have gained under 0.03 eV.", "check_against_measurements": {"summary": "This method failed its comparison with measurements on such contacts. Against published electron barriers of 13 contacts on GaN and AlN, it was 1.16 eV off (root mean square), though studies of n-type and p-type layers differ by more than that among themselves. Within one study, the difference between two contacts was 1.00 eV off, which is worse than the 0.42 eV of predicting none. AlGaN₂, BN, most compounds and interface energies are unchecked. That comparison came before the search was made to favour stoichiometric faces, and a rerun of most of its cases was still worse than predicting none. The calculated gaps of GaN and AlN are 3.15 and 5.61 eV, against a measured 3.43 (Liu et al., MRS Proceedings) and 6.02 (Physical Review B 82, 075208, 2010). So these values are this method's, and aren't known to be a real contact's.", "properties": {}}, "notes": ["with one cell, the barrier is that of the arrangement found, and another search could give a different one", "on this polar face the barrier is rough, as the potential's slope in the semiconductor's middle is followed in a straight line to the face", "every interface is clean and at 0 K; the search lets the outer 3 to 4 Å of each crystal mix, which for a reactive metal can take up most or all of the contact, as that may be only 11 Å thick", "the search is short and can miss the lowest arrangement, and the barriers have no image lowering or band bending", "the k-mesh is shifted to leave out the zone's centre, so states at a band's very edge aren't sampled; a negative barrier means that the Fermi level lies in the band, and its size is rough", "VASP supplied the band edges' small steps from the k-mesh to the true extrema, and the spin–orbit shift", "in choosing the cells, any more or less N than a stoichiometric face has was priced at whichever end of the semiconductor's range of chemical potentials favours it least", "the search could add or remove outer atoms, so the element that meets the contact needn't be the one that usually ends this face"], "caution": "Some of these results are doubtful; see the notes after them.", "electron_barrier_eV": 1.03, "hole_barrier_eV": 2.12, "hse06_band_gap_eV": 3.15, "interface_energy_J_per_m2": 1.08, "interface_energy_with_no_reservoir_J_per_m2": 1.84, "values_are": "means over the cells", "cells_without_a_result": 0, "barrier_standard_error_eV": 0.27, "barrier_standard_error_is": "from the 0.27 eV by which such a contact's cells usually scatter", "chemical_potentials_against_the_elements_eV": {"Ga": -0.65, "N": -0.65, "Ta": -0.19, "Ni": -0.38}, "cells": [{"contact_face": "(110)", "contact_strains_percent": [0.6, -3.6], "area_angstrom2": 61.6, "formula": "Ga56N63Ni18Ta43", "electron_barrier_eV": 1.03, "hole_barrier_eV": 2.12, "interface_energy_J_per_m2": 1.08, "rough_electron_barrier_at_the_opposite_face_eV": 0.8, "depth_of_the_deepest_atom_whose_bonding_differs_from_the_bulks_angstrom": 5.2, "k_mesh": [4, 4, 1], "largest_force_eV_per_angstrom": 0.087, "relaxation_settled": true, "thickest_mixed_layer_angstrom": 1.3, "contact_atoms": 61, "contact_atoms_over_3.6_angstrom_from_the_semiconductors": 34, "structure_from_the_learned_potential": {"lattice_angstrom": [[6.377, 5.523, 0.0], [-7.971, 2.761, 0.0], [2.602, -2.453, 37.281]], "species": ["Ta", "Ta", "Ta", "Ta", "Ta", "Ta", "Ta", "Ta", "N", "N", "N", "Ta", "Ta", "N", "N", "N", "N", "Ta", "Ga", "Ga", "N", "N", "N", "Ga", "Ga", "N", "Ga", "N", "N", "Ga", "N", "Ga", "Ga", "Ga", "Ga", "Ga", "Ga", "Ga", "Ga", "N", "N", "N", "N", "N", "N", "N", "Ga", "Ga", "Ga", "Ga", "Ga", "Ga", "Ga", "N", "N", "N", "N", "N", "N", "N", "Ga", "Ga", "Ga", "Ga", "Ga", "Ga", "Ga", "N", "N", "N", "N", "N", "N", "N", "Ga", "Ga", "Ga", "Ga", "Ga", "Ga", "Ga", "N", "N", "N", "N", "N", "N", "N", "Ga", "Ga", "Ga", "Ga", "Ga", "Ga", "Ga", "N", "N", "N", "N", "N", "N", "N", "Ga", "Ga", "Ga", "Ga", "Ga", "Ga", "Ga", "N", "N", "N", "N", "N", "N", "N", "Ga", "Ga", "Ga", "Ga", "Ga", "Ga", "Ga", "N", "N", "N", "N", "N", "N", "Ta", "Ta", "Ta", "Ta", "Ta", "N", "Ta", "Ta", "Ta", "Ni", "Ni", "Ni", "Ni", "Ni", "Ni", "Ta", "Ta", "Ta", "Ta", "Ta", "Ta", "Ta", "Ta", "Ta", "Ta", "Ta", "Ta", "Ni", "Ni", "Ni", "Ni", "Ni", "Ni", "Ta", "Ta", "Ta", "Ta", "Ta", "Ta", "Ta", "Ta", "Ta", "Ta", "Ta", "Ta", "Ni", "Ni", "Ni", "Ni", "Ni", "Ni"], "cartesian_positions_angstrom": [[0.206, 0.698, -13.099], [-3.178, 4.648, -12.982], [1.77, 5.52, -13.049], [4.255, 4.656, -11.638], [-5.184, 2.723, -11.583], [-1.021, 6.134, -11.333], [-1.884, 2.352, -11.408], [1.603, 2.844, -11.405], [-2.059, 4.405, -11.236], [0.993, 6.192, -11.344], [4.521, 6.14, -10.066], [0.176, 0.567, -10.383], [-3.836, 4.814, -10.265], [-3.596, 2.551, -10.04], [-0.093, 2.702, -10.274], [2.981, 3.856, -10.043], [-5.821, 4.002, -10.008], [2.443, 5.965, -10.019], [-1.732, 6.405, -8.615], [-0.095, 3.532, -8.519], [-0.064, 5.423, -8.987], [-3.218, 5.4, -7.671], [-7.98, 2.659, -7.649], [3.083, 3.646, -8.048], [-6.312, 3.706, -8.044], [3.04, 5.514, -7.551], [-1.661, 0.844, -8.057], [1.468, 2.785, -7.492], [-1.599, 2.698, -7.533], [-3.3, 3.356, -8.063], [-4.909, 2.641, -7.347], [1.023, 6.218, -7.534], [-4.795, 2.771, -5.412], [-3.173, 5.506, -5.573], [-1.572, 2.764, -5.535], [0.028, 5.532, -5.509], [0.006, -0.046, -5.552], [1.541, 2.779, -5.521], [3.171, 5.53, -5.489], [-6.415, 3.691, -4.894], [3.186, 3.665, -4.945], [-3.171, 3.687, -4.909], [-1.607, 6.426, -4.901], [-1.581, 0.907, -4.942], [-0.02, 3.692, -4.868], [1.645, 6.469, -4.793], [-6.377, 3.682, -2.917], [3.188, 3.682, -2.917], [-3.188, 3.682, -2.917], [-1.594, 6.443, -2.917], [-1.594, 0.92, -2.917], [0.0, 3.682, -2.917], [1.594, 6.443, -2.917], [-4.783, 2.761, -2.277], [-3.188, 5.522, -2.277], [-1.594, 2.761, -2.277], [0.0, 5.522, -2.277], [0.0, 0.0, -2.277], [1.594, 2.761, -2.277], [3.188, 5.522, -2.277], [-4.783, 2.761, -0.32], [-3.188, 5.522, -0.32], [-1.594, 2.761, -0.32], [0.0, 5.522, -0.32], [0.0, 0.0, -0.32], [1.594, 2.761, -0.32], [3.188, 5.522, -0.32], [-6.377, 3.682, 0.32], [3.188, 3.682, 0.32], [-3.188, 3.682, 0.32], [-1.594, 6.443, 0.32], [-1.594, 0.92, 0.32], [0.0, 3.682, 0.32], [1.594, 6.443, 0.32], [-6.377, 3.682, 2.277], [3.188, 3.682, 2.277], [-3.188, 3.682, 2.277], [-1.594, 6.443, 2.277], [-1.594, 0.92, 2.277], [0.0, 3.682, 2.277], [1.594, 6.443, 2.277], [-4.783, 2.761, 2.917], [-3.188, 5.522, 2.917], [-1.594, 2.761, 2.917], [0.0, 5.522, 2.917], [0.0, 0.0, 2.917], [1.594, 2.761, 2.917], [3.188, 5.522, 2.917], [-4.788, 2.76, 4.853], [-3.184, 5.535, 4.857], [-1.586, 2.756, 4.866], [0.001, 5.534, 4.865], [-0.008, 0.002, 4.862], [1.602, 2.764, 4.856], [3.187, 5.524, 4.861], [-6.383, 3.681, 5.516], [3.191, 3.685, 5.519], [-3.195, 3.687, 5.468], [-1.595, 6.455, 5.535], [-1.602, 0.907, 5.534], [0.016, 3.689, 5.494], [1.6, 6.448, 5.529], [-3.189, 3.685, 7.385], [-6.379, 3.681, 7.447], [0.024, 3.701, 7.427], [3.201, 3.679, 7.458], [-1.602, 6.467, 7.484], [1.593, 6.44, 7.471], [-1.619, 0.916, 7.488], [-1.576, 2.778, 7.968], [0.006, 0.041, 8.183], [1.612, 2.755, 8.11], [-3.197, 5.51, 8.093], [-0.01, 5.538, 8.094], [-4.772, 2.77, 8.108], [3.151, 5.477, 8.188], [-1.641, 2.997, 9.884], [-3.008, 5.099, 9.992], [1.776, 2.69, 10.024], [-0.036, 5.576, 10.023], [-4.827, 2.922, 10.04], [-0.189, 0.125, 10.129], [3.064, 5.581, 10.155], [-1.835, 1.178, 10.48], [0.116, 3.724, 10.565], [-1.647, 6.49, 10.612], [1.46, 6.557, 10.701], [3.503, 4.325, 11.741], [0.273, 0.938, 11.928], [-4.615, 4.675, 12.192], [-2.543, 6.529, 12.394], [0.4, 3.077, 12.438], [-1.733, 1.344, 12.528], [1.427, 6.955, 12.724], [-3.493, 2.859, 12.722], [2.819, 4.739, 13.623], [-2.054, 3.973, 13.777], [-6.965, 3.135, 13.703], [-1.165, 6.309, 14.494], [0.41, 4.512, 14.473], [1.963, 2.568, 14.494], [-4.486, 3.421, 14.534], [5.103, 5.32, 14.578], [-2.948, 1.562, 14.712], [-3.596, 5.77, 15.381], [-0.462, 2.175, 15.386], [1.093, 6.688, 15.584], [-3.064, 3.091, 16.808], [-1.489, 7.673, 16.801], [1.709, 3.959, 16.782], [3.775, 5.743, 16.824], [-1.009, 4.847, 16.792], [-5.798, 3.932, 16.765], [-0.448, 2.123, 18.187], [1.14, 6.708, 18.265], [-3.629, 5.785, 18.185], [5.132, 5.335, 19.014], [0.345, 4.404, 19.026], [-4.44, 3.493, 19.012], [-2.839, 1.652, 19.019], [-1.25, 6.254, 19.022], [1.94, 2.568, 19.005], [2.75, 4.853, 19.827], [-2.048, 3.956, 19.833], [-6.834, 3.042, 19.835], [-1.488, 1.223, 21.239], [0.106, 5.814, 21.247], [-4.662, 4.9, 21.221], [-2.609, 6.688, 21.228], [0.57, 2.992, 21.244], [-4.211, 2.082, 21.238], [-6.814, 3.041, 22.59], [2.794, 4.825, 22.582], [-2.086, 3.98, 22.614], [-1.213, 6.308, 23.49], [1.924, 2.55, 23.481], [-2.863, 1.651, 23.474], [5.195, 5.385, 23.515], [0.336, 4.362, 23.484], [-4.493, 3.476, 23.505]]}, "structure_relaxed_in_r2scan": {"lattice_angstrom": [[6.377, 5.523, 0.0], [-7.971, 2.761, 0.0], [3.079, -2.198, 37.502]], "species": ["Ta", "Ta", "Ta", "Ta", "Ta", "Ta", "Ta", "Ta", "N", "N", "N", "Ta", "Ta", "N", "N", "N", "N", "Ta", "Ga", "Ga", "N", "N", "N", "Ga", "Ga", "N", "Ga", "N", "N", "Ga", "N", "Ga", "Ga", "Ga", "Ga", "Ga", "Ga", "Ga", "Ga", "N", "N", "N", "N", "N", "N", "N", "Ga", "Ga", "Ga", "Ga", "Ga", "Ga", "Ga", "N", "N", "N", "N", "N", "N", "N", "Ga", "Ga", "Ga", "Ga", "Ga", "Ga", "Ga", "N", "N", "N", "N", "N", "N", "N", "Ga", "Ga", "Ga", "Ga", "Ga", "Ga", "Ga", "N", "N", "N", "N", "N", "N", "N", "Ga", "Ga", "Ga", "Ga", "Ga", "Ga", "Ga", "N", "N", "N", "N", "N", "N", "N", "Ga", "Ga", "Ga", "Ga", "Ga", "Ga", "Ga", "N", "N", "N", "N", "N", "N", "N", "Ga", "Ga", "Ga", "Ga", "Ga", "Ga", "Ga", "N", "N", "N", "N", "N", "N", "Ta", "Ta", "Ta", "Ta", "Ta", "N", "Ta", "Ta", "Ta", "Ni", "Ni", "Ni", "Ni", "Ni", "Ni", "Ta", "Ta", "Ta", "Ta", "Ta", "Ta", "Ta", "Ta", "Ta", "Ta", "Ta", "Ta", "Ni", "Ni", "Ni", "Ni", "Ni", "Ni", "Ta", "Ta", "Ta", "Ta", "Ta", "Ta", "Ta", "Ta", "Ta", "Ta", "Ta", "Ta", "Ni", "Ni", "Ni", "Ni", "Ni", "Ni"], "cartesian_positions_angstrom": [[-0.17, 0.566, -13.201], [-3.512, 4.413, -13.219], [1.331, 5.304, -13.185], [3.929, 4.543, -11.72], [-5.58, 2.493, -11.76], [-1.501, 6.087, -11.7], [-2.148, 2.208, -11.474], [1.278, 2.646, -11.436], [-2.299, 4.235, -11.345], [0.525, 5.949, -11.48], [4.217, 5.991, -10.118], [-0.135, 0.351, -10.413], [-4.082, 4.556, -10.454], [-3.99, 2.208, -10.419], [-0.354, 2.559, -10.301], [2.742, 3.634, -10.12], [-6.076, 3.773, -10.133], [1.977, 5.78, -10.139], [-1.654, 6.358, -8.692], [-0.08, 3.439, -8.514], [0.265, 5.318, -8.932], [-3.148, 5.532, -7.553], [-8.024, 2.701, -7.703], [3.103, 3.598, -8.108], [-6.323, 3.632, -8.104], [3.023, 5.442, -7.464], [-1.803, 0.846, -8.105], [1.494, 2.7, -7.518], [-1.653, 2.708, -7.552], [-3.302, 3.582, -8.1], [-4.865, 2.634, -7.371], [1.127, 6.206, -7.45], [-4.786, 2.778, -5.435], [-3.16, 5.539, -5.566], [-1.594, 2.763, -5.559], [0.007, 5.546, -5.495], [-0.001, -0.031, -5.599], [1.543, 2.762, -5.548], [3.185, 5.496, -5.465], [-6.413, 3.684, -4.89], [3.175, 3.646, -4.899], [-3.17, 3.702, -4.892], [-1.603, 6.458, -4.87], [-1.578, 0.91, -4.924], [-0.024, 3.685, -4.873], [1.66, 6.472, -4.783], [-6.377, 3.682, -2.917], [3.188, 3.682, -2.917], [-3.188, 3.682, -2.917], [-1.594, 6.443, -2.917], [-1.594, 0.92, -2.917], [0.0, 3.682, -2.917], [1.594, 6.443, -2.917], [-4.783, 2.761, -2.277], [-3.188, 5.522, -2.277], [-1.594, 2.761, -2.277], [0.0, 5.522, -2.277], [0.0, 0.0, -2.277], [1.594, 2.761, -2.277], [3.188, 5.522, -2.277], [-4.783, 2.761, -0.32], [-3.188, 5.522, -0.32], [-1.594, 2.761, -0.32], [0.0, 5.522, -0.32], [0.0, 0.0, -0.32], [1.594, 2.761, -0.32], [3.188, 5.522, -0.32], [-6.377, 3.682, 0.32], [3.188, 3.682, 0.32], [-3.188, 3.682, 0.32], [-1.594, 6.443, 0.32], [-1.594, 0.92, 0.32], [0.0, 3.682, 0.32], [1.594, 6.443, 0.32], [-6.377, 3.682, 2.277], [3.188, 3.682, 2.277], [-3.188, 3.682, 2.277], [-1.594, 6.443, 2.277], [-1.594, 0.92, 2.277], [0.0, 3.682, 2.277], [1.594, 6.443, 2.277], [-4.783, 2.761, 2.917], [-3.188, 5.522, 2.917], [-1.594, 2.761, 2.917], [0.0, 5.522, 2.917], [0.0, 0.0, 2.917], [1.594, 2.761, 2.917], [3.188, 5.522, 2.917], [-4.784, 2.755, 4.862], [-3.189, 5.528, 4.868], [-1.59, 2.759, 4.879], [0.003, 5.527, 4.874], [-0.012, -0.006, 4.874], [1.606, 2.764, 4.866], [3.183, 5.52, 4.872], [-6.378, 3.68, 5.483], [3.193, 3.686, 5.53], [-3.199, 3.684, 5.481], [-1.595, 6.436, 5.511], [-1.61, 0.912, 5.507], [0.019, 3.686, 5.493], [1.599, 6.446, 5.531], [-3.195, 3.685, 7.421], [-6.388, 3.669, 7.42], [0.035, 3.693, 7.444], [3.204, 3.674, 7.498], [-1.609, 6.444, 7.477], [1.595, 6.449, 7.495], [-1.616, 0.914, 7.475], [-1.573, 2.777, 7.965], [-0.021, 0.004, 8.037], [1.616, 2.741, 8.099], [-3.188, 5.505, 8.12], [-0.002, 5.534, 8.096], [-4.787, 2.775, 8.124], [3.162, 5.492, 8.194], [-1.628, 3.038, 9.902], [-3.021, 5.101, 10.057], [1.705, 2.493, 10.037], [-0.005, 5.602, 10.038], [-4.999, 2.947, 10.09], [0.072, 0.247, 10.015], [3.141, 5.66, 10.165], [-1.688, 1.199, 10.475], [0.133, 3.758, 10.605], [-1.567, 6.597, 10.618], [1.508, 6.566, 10.738], [3.616, 4.593, 11.878], [0.274, 1.174, 12.214], [-4.526, 4.709, 12.274], [-2.504, 6.625, 12.347], [0.542, 3.154, 12.444], [-1.718, 1.375, 12.512], [1.509, 7.098, 12.741], [-3.309, 2.885, 12.733], [2.873, 4.868, 13.763], [-1.93, 4.058, 13.743], [-6.866, 3.232, 13.887], [-1.103, 6.4, 14.505], [0.466, 4.598, 14.523], [2.08, 2.671, 14.558], [-4.394, 3.543, 14.646], [5.157, 5.418, 14.64], [-2.866, 1.7, 14.741], [-3.462, 5.836, 15.422], [-0.405, 2.331, 15.471], [1.178, 6.792, 15.618], [-2.967, 3.162, 16.883], [-1.404, 7.769, 16.849], [1.814, 4.056, 16.816], [3.838, 5.858, 16.881], [-0.935, 4.964, 16.875], [-5.714, 4.043, 16.831], [-0.376, 2.222, 18.261], [1.217, 6.823, 18.327], [-3.556, 5.891, 18.242], [5.211, 5.434, 19.093], [0.428, 4.512, 19.08], [-4.357, 3.6, 19.088], [-2.752, 1.751, 19.113], [-1.176, 6.356, 19.104], [2.02, 2.672, 19.08], [2.826, 4.954, 19.905], [-1.972, 4.054, 19.909], [-6.757, 3.142, 19.904], [-1.375, 1.314, 21.348], [0.214, 5.938, 21.334], [-4.587, 4.988, 21.3], [-2.535, 6.794, 21.324], [0.623, 3.112, 21.299], [-4.129, 2.191, 21.34], [-6.687, 3.1, 22.701], [2.885, 4.931, 22.689], [-1.985, 4.092, 22.718], [-1.153, 6.397, 23.617], [2.005, 2.655, 23.48], [-2.762, 1.785, 23.601], [5.277, 5.444, 23.603], [0.418, 4.481, 23.552], [-4.406, 3.587, 23.676]]}}], "notes_on_the_results": {"notes": ["in cell 1 the two interfaces together hold much more N than the semiconductor's formula gives, as the search could add and remove atoms; a real contact with less N to draw on could have another barrier", "the search could add or remove atoms at the chemical potentials given, as if from a reservoir, and the interface energy includes what that gained; had the two crystals been their only source, with pure elements left over, the same cells would give 1.84 J/m², or less if those elements reacted in turn"]}, "run_times": ["structure search with the learned potential PET-MAD, 2 runs (180 to 198 atoms): 784 to 1,217 s each on 16 vCPUs (AMD EPYC).", "r²SCAN relaxation in our DFT code (180 atoms): 741 s on 16 vCPUs (AMD EPYC).", "r²SCAN single point in our DFT code (180 atoms): 1,876 s on 16 vCPUs (AMD EPYC)."]}